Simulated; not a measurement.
{"formula": "Y3Ni5Si", "space_group": "Imma", "property": "electric field gradients and quadrupole couplings", "method": {"name": "r²SCAN", "program": "our DFT code", "known_error": "In our tests on 74 crystals, 83 quadrupole couplings of various elements lay typically 10% from the measured ones, and within 25% four times in five, though small ones can be far off."}, "notes": ["The gradients are for atoms at rest. Vzz is the tensor's principal value of largest size. A coupling is the size of eQVzz/h, for the isotope's tabulated quadrupole moment Q (Stone, IAEA, INDC(NDS)-0833, 2021). A site's number counts its element's sites in the structure's order."], "caution": "Some of these results are doubtful; see the notes after them.", "structure": {"cell": {"a": 6.958, "b": 11.969, "c": 7.036}, "sites": [["Y", "4e", 0, 0.25, 0.6293], ["Y", "8h", 0, 0.0469, 0.2729], ["Ni", "4c", 0.25, 0.25, 0.25], ["Ni", "16j", 0.1987, 0.1082, 0.9363], ["Si", "4e", 0, 0.25, 0.0379]], "relaxed_in": "r²SCAN", "starting_structure": "a guess, made by putting other elements into a known structure and scaling its cell"}, "values": {"sites": {"Y1": {"Vzz_1e21_V_per_m2": -2.34, "asymmetry": 0.17}, "Y2": {"Vzz_1e21_V_per_m2": 3.23, "asymmetry": 0.15}, "Ni1": {"Vzz_1e21_V_per_m2": -1.91, "asymmetry": 0.03, "Vzz_axis": "at 36° to its shortest bond (to Si)", "isotope": "61Ni", "quadrupole_coupling_size_MHz": 7.48, "highest_NQR_line_MHz": 3.74}, "Ni2": {"Vzz_1e21_V_per_m2": 3.93, "asymmetry": 0.37, "Vzz_axis": "at 87° to its shortest bond (to Si)", "isotope": "61Ni", "quadrupole_coupling_size_MHz": 15.4, "highest_NQR_line_MHz": 7.87}, "Si": {"Vzz_1e21_V_per_m2": -0.77, "asymmetry": 0.7}}}, "ground_state": {"method": "r²SCAN", "program": "our DFT code", "energy_above_hull_meV_per_atom": 49, "magnetic_order": "none"}, "notes_on_the_results": {"notes": ["By Löwdin's projections, Ni1's d orbitals hold 8.92 electrons, and dxy + dx²−y² − (dxz + dyz)/2 − dz² is +0.07, with z along the axis of Vzz; Ni2's d orbitals hold 8.91 electrons, and dxy + dx²−y² − (dxz + dyz)/2 − dz² is −0.03, with z along the axis of Vzz. These counts move charge from anions to cations, so they compare only between sites with like neighbours, and to about 0.03 electron. A positive imbalance makes Vzz more positive, but uneven p orbitals, which aren't counted, often outweigh it.", "The gradient at Ni1 and Ni2 is less sure than the known error says. In our repeats of gradients over 0.3 × 10²¹ V/m² that passed our other checks, our DFT code's and VASP's sizes differed by over a quarter at 17 of 48 sites of Ni and 12 of 44 of Ir, against 4% of all others.", "At Y1, Y2 and Si, a coarser mesh of k-points may change the gradient by up to a quarter, or by 0.04 × 10²¹ V/m² where it is small."]}, "run_times": {"this_property": ["Our DFT code, r²SCAN single point with electric field gradients, 2 runs (18 atoms): 13 s (300 k-points) and 19 s (9×9×9 k-mesh) on 16 vCPUs (AMD EPYC).", "Our DFT code, r²SCAN single point (18 atoms, 300 k-points): 15 s on 16 vCPUs (AMD EPYC).", "Together these used 13 vCPU-minutes."]}}